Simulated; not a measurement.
{"formula": "Cu2MgSiSeS3", "space_group": "Cm", "property": "point defect", "of": {"defect": "Al on Mg's site"}, "method": {"name": "HSE06 supercell at one k-point, with the atoms held where r²SCAN left them after a search in PBEsol, and corrected for its size", "program": "VASP 6.6.1, with our DFT code for the band gap and the permittivities, and pydefect 0.10.1 for the correction"}, "notes": ["Charges from +1 to −1 were calculated, in a supercell of 48 atoms whose images lie 10.1 Å apart. There, at one mean-value k-point, away from Γ, VASP relaxed twelve defect structures with PBEsol, and then, with r²SCAN, the best at each charge that the defect held. A relaxation stops, often at its first step in the second functional, once it is predicted to gain under 4 meV more in the first or 8 meV in the second, and that gain is counted. One that runs out of steps may have up to 50 meV left. The size correction (after Kumagai and Oba) uses a static permittivity of 8.4 to 8.6 by axis.", "Only the nearest neighbours are listed, so longer bonds may be left out.", "The remaining notes are on the crystal's structure and ground state.", "r²SCAN puts Cu's and Ag's filled d levels too high, so such a compound's gap is typically 0.6 to 1.1 eV too narrow, and can close."], "caution": "Some of these results are doubtful; see the notes after them.", "values": {"host_band_gap_eV": 2.69, "stable_charges": [1, 0, -1], "transition_levels": [{"charges": "+1/0", "above_valence_band_eV": 2.21, "below_conduction_band_eV": 0.47}, {"charges": "0/-1", "above_valence_band_eV": 2.44, "below_conduction_band_eV": 0.25}]}, "structure": {"cell": {"a": 7.73, "b": 7.718, "c": 6.441, "beta": 126.28}, "sites": [["Cu", "4b", 0, 0.236, 0], ["Mg", "2a", 0.4921, 0, 0.4727], ["Si", "2a", 0.9837, 0, 0.4826], ["Se", "2a", 0.3494, 0, 0.746], ["S", "2a", 0.8867, 0, 0.7336], ["S", "4b", 0.3639, 0.2769, 0.234]], "relaxed_in": "r²SCAN", "starting_structure": "a calculated one from the Open Quantum Materials Database"}, "ground_state": {"method": "r²SCAN", "program": "our DFT code", "energy_above_hull_meV_per_atom": 15, "magnetic_order": "none"}, "notes_on_the_results": {"notes": ["VASP then ran HSE06 on four of the defect's structures and on the perfect cell, with the atoms held. Those are the states that were stable in r²SCAN or might become so, and the hybrid hasn't tested any other charge. The valence-band top is the perfect cell's highest level, moved by r²SCAN's step from its k-point to the true top, and the gap of 2.7 eV is HSE06's by our DFT code.", "As the Fermi level rises through the gap, the defect's charge goes from +1 to 0, then −1. (+1/0) lies 2.21 eV above the valence-band top and 0.47 eV below the conduction-band bottom. (0/−1) lies 2.44 eV above the valence-band top and 0.25 eV below the conduction-band bottom.", "Counting from the valence-band top, the study from r²SCAN's energies, in the same gap, has (+1/0) at 2.22 eV; (0/−1) at 2.44 eV.", "At a charge of +1, it has 3 S at 2.31 to 2.35 Å and 1 Se at 2.44 Å, where Mg had 3 S at 2.47 Å and 1 Se at 2.57 Å. At a charge of 0, with one unpaired electron and 45% of the atoms' spin on one Al and one Si, it has 3 S at 2.33 to 2.39 Å and 1 Se at 2.49 Å, where Mg had 3 S at 2.47 Å and 1 Se at 2.57 Å. At a charge of −1, it has 2 S at 2.36 to 2.42 Å, 2 Cu at 2.42 Å and 1 Se at 2.46 Å, where Mg had 3 S at 2.47 Å and 1 Se at 2.57 Å (of which 1 S is now 3.22 Å away), and lies 0.9 Å off the site.", "The charge 0 is stable by only 0.11 eV, which is within this method's error, so it may not be stable at all. HSE06 often makes so wide a gap too narrow, by a few tenths of an eV or, in the widest, by over 2 eV, so levels may lie further from one edge or both than is given, and one just inside the true gap may be missed."], "on_the_method": {"known_error": "Twenty donors' levels were 0.13 eV from measured ones on average, but the eight deeper than 0.1 eV were 0.3 off and the worst 1.2."}}, "run_times": {"this_property": ["Our DFT code, r²SCAN single point (8 atoms, 60 k-points): 10 s on 4 vCPUs (AMD EPYC).", "Our DFT code, HSE06 single point with band energies (8 atoms, 60 k-points, bands at 3 k-points): 53 s on 16 vCPUs (AMD EPYC).", "Our DFT code, r²SCAN single point with band energies (8 atoms, 128 k-points, bands at 4 k-points): 16 s on 4 vCPUs (AMD EPYC).", "Our DFT code, r²SCAN DFPT Γ-point phonons, permittivity and Born charges with their ground state (8 atoms, 100 k-points, further k-points of its own for the field's response): 38 s on 16 vCPUs (AMD EPYC).", "pydefect, finite-size charge corrections, 16 runs: 2 to 3 s each on 4 vCPUs (AMD EPYC), summing to 34 s.", "Its runs, timed or not, include those on the perfect crystal, and the semilocal search for the defect's structures."]}}